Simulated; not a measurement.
{"formula": "Rh13Pt3", "space_group": "Amm2", "property": "orbital make-up of the electronic states", "method": {"name": "r²SCAN, with Löwdin's projections of the states", "program": "our DFT code", "known_error": "In our tests on 61 crystals, our DFT code and VASP agreed within 0.05 eV on a centre and 1 point on a share nine times in ten, but another choice of orbitals often changes a share by 10 to 60% of itself, and typically moves a centre by 0.1 eV, or by 0.3 for an early metal's d and 0.7 for a metal's p."}, "notes": ["Our DFT code projects the states on free atoms' orbitals, made orthogonal by Löwdin's method, and our own script averages over energy, so counts and shares are approximate.", "A shell's centre is the mean energy of the middle 80% of its filled states, over all its element's atoms, and its marks are the means around their 10% and 90% points. Its count includes its share of the bonds, so a formally empty shell has one too.", "Energies are from the Fermi level, and states are counted down to −12 eV. A shell may have gaps between its marks, so its centre is a mean and needn't be a level. Weight in a distant band can pull a mark far out, and the centre too.", "Densities of states are of both spins, and are converged to about 5%, except beside narrow peaks and in dips. Those at the Fermi level are averaged over about 0.1 eV, so beside a steep edge they take in its tail.", "The rest of the states lies in shells that aren't named, such as most elements' outer s, or in no orbital, as between the atoms. Most metals' empty p shells aren't projected on, so their neighbours' counts and shares take in part of that weight.", "These states are calculated without spin–orbit coupling, which would split Pt 5d."], "values": {"filled_shells": {"Rh 4d": {"electrons_per_atom": 8.1, "centre_eV": -3.06, "lower_mark_eV": -5.6, "upper_mark_eV": -0.7}, "Pt 5d": {"electrons_per_atom": 8.8, "centre_eV": -4.01, "lower_mark_eV": -6.1, "upper_mark_eV": -1.1}}, "states_at_the_fermi_level_per_eV_per_atom": 1.32, "mean_states_per_eV_per_atom_in_ranges_from_the_fermi_level": {"−1.5 to 0 eV": 1.24, "−0.3 to 0 eV": 1.23, "0 to 0.3 eV": 1.56, "0 to 1.5 eV": 0.98}, "shares_at_the_fermi_level_percent": {"Rh 4d": 83, "Pt 5d": 13, "the rest": 4}, "states_at_the_fermi_level_per_eV_per_atom_of_its_element": {"Rh 4d": 1.34, "Pt 5d": 0.92}}, "structure": {"cell": {"a": 7.652, "b": 7.653, "c": 7.654}, "sites": [["Rh", "2a", 0, 0, 0], ["Rh", "2a", 0, 0, 0.4938], ["Rh", "2b", 0.5, 0, 0.4947], ["Rh", "4c", 0.2477, 0, 0.249], ["Rh", "4d", 0, 0.2473, 0.2471], ["Rh", "4e", 0.5, 0.2478, 0.2477], ["Rh", "8f", 0.2481, 0.2489, 0.4972], ["Pt", "2b", 0.5, 0, 1], ["Pt", "4c", 0.2479, 0, 0.7459]], "relaxed_in": "r²SCAN", "starting_structure": "a calculated one from the Alexandria database"}, "ground_state": {"method": "r²SCAN", "program": "our DFT code", "energy_above_hull_meV_per_atom": 3, "magnetic_order": "none"}, "notes_on_the_results": {"notes": ["Within 1.5 eV of the Fermi level the density of states, per eV and atom and averaged over about 0.1 eV, is highest (2.01) at +0.35 eV. Within 1.5 eV of the Fermi level it is lowest (0.21) at the upper end of that range."]}, "run_times": {"this_property": ["Our DFT code, r²SCAN single point with density of states (16 atoms, 245 k-points, 1,296-point k-mesh for the density of states): 3.3 min on 16 vCPUs (Intel Xeon)."]}}